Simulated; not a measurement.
{"formula": "C6H6S5", "space_group": "P2_1/c", "property": "Bader charges", "method": {"name": "r²SCAN+rVV10, with Bader's analysis of the density", "program": "our DFT code", "known_error": "In our tests on over 100 crystals, our DFT code's and VASP's mean charges of an element differed by 0.01 e in the median, and by about 0.3 e at most, in perchlorates, where our DFT code's match a calculation with all the electrons."}, "notes": ["Sites are numbered by element in the order of the structure's list, and are given only where an element's atoms differ by 0.05 e or more.", "A Bader charge is not an oxidation state: in a salt it's usually smaller, and in an alloy it also counts how the atoms share the space.", "Our own script averages the atoms' charges, and gives any maximum of the density on a bond between two like atoms of a non-metal or metalloid to those atoms.", "The remaining notes are on the crystal's structure and ground state.", "In a crystal of molecules, the gap in r²SCAN+rVV10 was typically 35 to 45% narrower than by G₀W₀ in our tests."], "structure": {"cell": {"a": 4.553, "b": 10.782, "c": 17.921, "beta": 91.16}, "sites": [["C", "4e", 0.1354, 0.1999, 0.4802], ["C", "4e", 0.1355, 0.7161, 0.2472], ["C", "4e", 0.1601, 0.7128, 0.8964], ["C", "4e", 0.2195, 0.6789, 0.4327], ["C", "4e", 0.2301, 0.5102, 0.3162], ["C", "4e", 0.2755, 0.5883, 0.247], ["H", "4e", -0.0012, 0.5049, 0.3311], ["H", "4e", 0.0988, 0.2122, 0.2412], ["H", "4e", 0.159, 0.7586, 0.1922], ["H", "4e", 0.1769, 0.5378, 0.1996], ["H", "4e", 0.3076, 0.0847, 0.8073], ["H", "4e", 0.51, 0.5958, 0.2361], ["S", "4e", 0.0474, 0.6598, 0.5176], ["S", "4e", 0.0751, 0.1115, 0.559], ["S", "4e", 0.2982, 0.6688, 0.8102], ["S", "4e", 0.3437, 0.1547, 0.4107], ["S", "4e", 0.4373, 0.5587, 0.3995]], "relaxed_in": "r²SCAN+rVV10", "starting_structure": "a measured one from the Crystallography Open Database"}, "values": {"mean_charges_e": {"C": -0.24, "H": 0.05, "S": 0.22}, "charges_of_unlike_sites_e": {"C1": -0.69, "C2": -0.09, "C3": -0.3, "C4": -0.3, "C5": -0.09, "C6": 0.04, "S1": 0.36, "S2": 0.38, "S3": 0.12, "S4": 0.13, "S5": 0.13}, "mean_basin_volumes_Å3": {"C": 9.5, "H": 6.4, "S": 24.9}}, "ground_state": {"method": "r²SCAN+rVV10", "program": "our DFT code", "energy_above_hull_meV_per_atom": 173, "magnetic_order": "none"}, "run_times": {"this_property": ["Our DFT code, r²SCAN+rVV10 single point with Bader charges (68 atoms, 48 k-points): 38 s on 16 vCPUs (AMD EPYC)."]}}